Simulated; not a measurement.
{"formula": "KNaCe2Br8", "space_group": "P2/m", "property": "Bader charges", "method": {"name": "r²SCAN+U (U = 1 eV on Ce), with Bader's analysis of the density", "program": "our DFT code", "known_error": "In our tests on over 100 crystals, our DFT code's and VASP's mean charges of an element differed by 0.01 e in the median, and by about 0.3 e at most, in perchlorates, where our DFT code's match a calculation with all the electrons."}, "notes": ["A Bader charge is not an oxidation state: in a salt it's usually smaller, and in an alloy it also counts how the atoms share the space.", "Our own script averages the atoms' charges, and gives any maximum of the density on a bond between two like atoms of a non-metal or metalloid to those atoms.", "The remaining notes are on the crystal's structure and ground state.", "In our tests on UO₂, CeO₂ and CeF₃, the gap in r²SCAN+U was about 1 to 3 eV too narrow (against the measured gaps in Chen and Kaltsoyannis, J. Phys. Chem. C 126, 11426, 2022; Lukens et al., Chemical Science, 2023; and Itoh et al., Journal of Luminescence, 2009).", "r²SCAN+U can choose the wrong magnetic order, or give one to a crystal that really has none."], "caution": "The crystal's structure or ground state is in some doubt; see the notes after the results.", "values": {"mean_charges_e": {"K": 0.85, "Na": 0.89, "Ce": 2.01, "Br": -0.72}, "mean_basin_volumes_Å3": {"K": 21.9, "Na": 10.3, "Ce": 21.5, "Br": 45.0}}, "structure": {"cell": {"a": 6.881, "b": 9.062, "c": 7.198, "beta": 93.05}, "sites": [["K", "1a", 0, 0, 0], ["Na", "1b", 0, 0.5, 0], ["Ce", "2l", 0.5, 0.2547, 0.5], ["Br", "2m", 0.274, 0, 0.6385], ["Br", "2n", 0.2691, 0.5, 0.6518], ["Br", "4o", 0.2508, 0.2689, 0.1695]], "relaxed_in": "r²SCAN+U (U = 1 eV on Ce)", "starting_structure": "a calculated one from the Alexandria database"}, "ground_state": {"method": "r²SCAN+U", "program": "our DFT code", "energy_above_hull_meV_per_atom": 52, "magnetic_order": "antiferromagnetic", "kind_of_order_is_decided_in_this_method": false}, "notes_on_the_results": {"notes": ["The basins leave out 3% of the cell, where the density is under 0.001 electrons per bohr³.", "The remaining notes are on the crystal's structure and ground state.", "The magnetic order is undecided, since the lowest states are too close to rank with confidence.", "The gap depends on the order: in r²SCAN+U and on the same k-points, another state, with a net moment of 2.0 μB per formula unit, has a gap that is 0.06 eV narrower."]}, "run_times": {"this_property": ["Our DFT code, r²SCAN+U single point with Bader charges (12 atoms, 96 k-points, spin-polarised): 2.5 min on 16 vCPUs (Intel Xeon)."]}}